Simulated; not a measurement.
{"title": "Bi dissolved in Mo", "series": ["Bi in elemental metals, on the host's site", "Guests in Mo, on the host's site"], "method": "Plane-wave PAW DFT in our DFT code, in a neutral periodic cell of the ideal crystal, of fixed size, at 0 K, with no zero-point energy or spin–orbit coupling. The learned potential PET-OMat-S 1.0 proposed starting structures, and gives none of the values. r²SCAN relaxed them with quicker settings: a 2×2×2 k-mesh, a smearing of 0.2 eV, coarser grids, larger cores for a host's late metals, and plane waves that fade out around 390 eV. r²SCAN's energies are single points at those structures, on a 5×5×5 mesh (interpolated from a coarser one) with that cutoff at 450 eV and a search for lower electronic and magnetic states, and are extrapolated from a smearing of 0.1 eV to none. PBEsol, RPBE and optB86b-vdW gave single points on the coarse mesh, with spin only where r²SCAN has moments and with those structures stretched to each one's own lattice, and take r²SCAN's correction for the mesh.", "definitions": "A solution energy is that of putting one guest atom in the crystal, and is positive where that costs energy. The guest comes from rhombohedral Bi. A removed host atom joins the host. A relaxation volume is by how much the defect would swell a free crystal, from the cell's pressure. The strain energy is roughly what that swelling would take off the solution energy, and hasn't been taken off. A route's highest saddle includes the making of any vacancy, and so is its activation energy in equilibrium, along its easiest direction. Routes and sites that aren't listed aren't compared, and may be lower.", "known_errors": "These solution energies haven't been checked against measurements. In metals, solutes' activation energies by vacancies were on average 6% off the measured ones, and their differences 74%. That misses our mark for the differences. In tests, a final mesh 1.6 times as dense moved 9 solution energies by 0.03 eV on average (0.9% of their size, and 0.06 eV at most). Cells of twice the size moved 15 solution energies by 0.05 eV on average (1.4% of their size, and 0.19 eV at most). VASP in our DFT code's place moved 9 solution energies by 0.01 eV on average (0.3% of their size, and 0.03 eV at most).", "host": {"name": "Mo", "structure": "body-centred cubic", "space_group": "Im-3m (229)", "r²SCAN lattice constants, Å": [3.151, 3.151, 3.151], "r²SCAN bulk modulus, GPa": 273, "supercell": "108 sites, at least 13.37 Å from their images"}, "sites": {"on the Mo site": {"solution energy, eV": {"r²SCAN": 2.36, "PBEsol": 2.12, "RPBE": 2.4, "optB86b-vdW": 2.21}, "agreement": "r²SCAN, PBEsol, RPBE and optB86b-vdW put it from 2.12 to 2.40 eV, a spread of 12% of r²SCAN's value.", "in r²SCAN": {"guest's nearest atoms' distances, Å": {"Mo": [2.82, 2.82, 2.82, 2.82, 2.82, 2.82, 2.82, 2.82, 3.16, 3.16, 3.16, 3.16, 3.17, 3.17]}, "guest's Bader charge, e": -0.38, "guest's Bader volume, Å³": 19.8, "guest's moment, μB": 0.0, "relaxation volume, Å³": 6.8, "those distances in the perfect crystal, Å": {"Mo": [2.73, 2.73, 2.73, 2.73, 2.73, 2.73, 2.73, 2.73, 3.15, 3.15, 3.15, 3.15, 3.15, 3.15]}, "guest's distance from the site, Å": 0.0, "largest move of a host atom, Å": 0.09, "strain energy of the fixed cell, eV": 0.02, "atoms around the guest (x y z from it, Å)": "Mo 1.63 -1.63 1.63; Mo 1.63 1.63 1.63; Mo -1.63 1.63 1.63; Mo -1.63 -1.63 1.63; Mo 1.63 -1.63 -1.63; Mo 1.63 1.63 -1.63; Mo -1.63 1.63 -1.63; Mo -1.63 -1.63 -1.63; Mo 0.00 0.00 3.16; Mo 3.16 0.00 0.00; Mo 0.00 0.00 -3.16; Mo -3.16 0.00 0.00; Mo 0.00 3.17 0.00; Mo 0.00 -3.17 0.00"}}}, "compared": {"each route's highest saddle over the guest on its lowest site, eV": {"by vacancies": {"r²SCAN": 4.03, "PBEsol": 3.88, "RPBE": 3.61, "optB86b-vdW": 3.75}}}, "run_times": ["r²SCAN relaxation of the perfect supercell, in our DFT code (108 atoms): 127 s on 16 vCPUs (AMD EPYC).", "r²SCAN single points at the full cutoff, on the fine mesh with a search for lower electronic states, and on the coarse mesh, in our DFT code (108 atoms): 882 s on 16 vCPUs (AMD EPYC).", "single points in PBEsol, RPBE, optB86b-vdW, in our DFT code (108 atoms): 174 s on 8 vCPUs (AMD EPYC).", "relaxations of a reference crystal or molecule in each functional, in our DFT code, 4 runs (1 to 6 atoms): 5 to 60 s each on 8 vCPUs (AMD EPYC).", "a search for single sites' forms with the learned potential PET-OMat-S 1.0, which only proposes structures (108 atoms): 49 s on 4 vCPUs (AMD EPYC).", "r²SCAN relaxations of one site, in our DFT code (108 atoms): 78 s on 8 vCPUs (AMD EPYC).", "r²SCAN single points at the full cutoff, on the fine mesh with a search for lower electronic states, and on the coarse mesh, in our DFT code (108 atoms): 43 s on one H100.", "single points in PBEsol, RPBE, optB86b-vdW, in our DFT code (108 atoms): 19 s on one H100."]}